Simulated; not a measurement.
{"property": "XPS core-level shifts at a defect", "host": "silicon", "formula": "Si", "space_group": "Fd-3m", "defect": "an interstitial N", "symbol": "N_i(-1)", "charge": -1, "series": ["Core-level shifts of N in silicon", "Core-level shifts of the host's atoms around an interstitial guest in silicon"], "method": "Every value is calculated by DFT, and not measured, in the plane-wave PAW program VASP 6.6.1. The cell has 216 sites, on a lattice from r²SCAN in our DFT code, with one mean-value k-point, a cutoff of 410 eV and the PAW files N and Si_GW. The start is the lowest state of this charge in an earlier search of many sites, shapes and spins, in r²SCAN and HSE06. Its relaxation is in the meta-GGA r²SCAN, as a closed shell. That state's bonds, charges and core levels are used to choose at most three atoms, within 5.5 Å of the defect. On that structure, r²SCAN, the screened hybrid HSE06 and the GGA PBEsol give each one's binding energy as the difference of two total energies (ΔSCF), without and with a whole core hole. Its electron leaves the cell, the valence electrons relax, and the atoms and the other core electrons are held. The hole has no spin, and there is no spin–orbit coupling. Such an energy holds a constant of the PAW file, so only its shift is given, from a reference in the same supercell. Our own code aligns each cell with the perfect one by its far atoms' core levels, and takes out the potential of a charged defect's images, as Kumagai and Oba's point charges (Phys. Rev. B 89, 195205) in the crystal's calculated static permittivity. The warm-ups start from neutral atoms' density, which in a charged cell draws a harmless warning from VASP's mixer (BRMIX).", "definitions": "A positive shift is to a higher binding energy. It's that between two peaks of one sample, with one Fermi level, in the limit of few defects. A defect that moves the Fermi level also moves all the peaks together, which isn't counted. A charged defect's own potential is counted, with no screening by free carriers or by a nearby defect of the other sign. The initial-state part is from the Kohn–Sham core level in the ground state, and the screening part is the rest, which is negative where the electrons screen the hole better than at the reference. The final state is the one that an SCF with a closed shell reached, and there are no satellites, widths or intensities. Few atoms lie beside a dilute defect, so a shift doesn't show that its peak could be seen. A small v is a vacancy.", "lab_check": "This method missed its lab check, whose mark was a mean miss of 25%. On 36 shifts of a host's atom with one or two known bonds changed, r²SCAN's mean miss was 0.63 eV, or 56% of the measured shifts' mean size (59% in HSE06 and 52% in PBEsol). Of the 34 that were measured at 0.3 eV or more, it gave 33 the right sign and 1 almost no shift, but it gave the smaller shift of Si–H in silicon the wrong sign. All are lines of O, C, Si, Ge or As, so no metal's line was checked, and none was measured at a lone defect in a bulk crystal. They are of the same bond at a surface, at an interface or in a film, where its strain, screening and charge differ. Our shift was too large in 13 of the 14 where our defect was charged (mostly O–H), and too small in 15 of the 22 where it was neutral. On 6 shifts between two forms of a guest, mostly in heavily doped or implanted samples, r²SCAN's mean miss was 2.55 eV (89%), with every sign right. Most of that miss is from two shifts in SiO₂ between forms of opposite charge, which it made about 2.5 times too large.", "known_error": "In our tests in r²SCAN, a cell about twice as large moved 35 shifts at 16 charged defects by a mean 0.02 eV (1.5% of their mean size) and at most 0.08, and 12 shifts at 6 neutral ones by a mean 0.04 eV (6%) and at most 0.15, at a deep defect in silicon. A cutoff of 600 eV with harder PAW files for the light elements moved 20 shifts by a mean 0.01 eV (0.7%). Like atoms' core levels in the perfect cells differ by up to 0.04 eV, and mostly by under 0.01, so a shift of under 0.1 eV means little. Searching 61 defects again, with three times the random moves, found a lower state at 7 of their 183 stable charges (4%).", "notes": ["With one k-point, atoms that should be alike beside a deep defect in silicon can differ in their places and shifts, and the most shifted of them is the one given. ", "In our tests on a few gas molecules, the frozen core of this PAW file for Si made Si 2p shifts about 10% larger than all-electron ΔSCF's in PySCF with bonds to F or Cl, and about 20% with bonds to O."], "lines": [{"line": "N 1s", "atom": "N1", "which": "the defect's own N", "neighbours_in_r²SCAN": "2 Si at 1.64 Å", "against": "the line of N_Si(-1) in the same crystal", "shift_eV": {"r²SCAN": -2.44, "HSE06": -2.54, "PBEsol": -2.22}, "agreement_between_methods": "The three methods agree on the sign. They span 0.32 eV, or 13% of their mean size.", "parts_in_r²SCAN_eV": {"initial_state": -2.4, "screening": -0.04}, "alignment_and_images_included_in_r²SCAN_eV": 0.04, "reference_sites_in_r²SCAN": [{"neighbours": "3 Si at 1.83 Å"}]}, {"line": "Si 2p", "atom": "Si2", "which": "the Si whose bonds the defect changes most, or one of several such, which is on or near a site of its own, 1.6 Å from the nearest part of the defect", "neighbours_in_r²SCAN": "1 N at 1.64 Å and 3 Si at 2.31 to 2.34 Å", "against": "the line of Si in the perfect crystal", "shift_eV": {"r²SCAN": -0.66, "HSE06": -0.7, "PBEsol": -0.62}, "agreement_between_methods": "The three methods agree on the sign. They span 0.08 eV, or 12% of their mean size.", "parts_in_r²SCAN_eV": {"initial_state": -0.88, "screening": 0.22}, "alignment_and_images_included_in_r²SCAN_eV": -0.2, "reference_sites_in_r²SCAN": [{"neighbours": "4 Si at 2.36 Å"}]}], "structure_in_r²SCAN": {"shape": "One N lies between the sites, with 2 Si at 1.64 Å. Of the host's other atoms, these have drawn apart: Si–Si from 2.36 to 3.09 Å.", "largest_force_eV_per_Å": 0.02, "triplet_above_the_closed_shell_at_this_structure_and_k_point_eV": 1.01, "nearest_and_most_shifted_atoms": {"columns": "atom, x, y and z (Å from the defect's middle), and initial-state shift (eV; N 1s and Si 2p) from its own site in the perfect crystal, or for one of the defect's own atoms from its reference", "rows": ["N1 0.000 0.000 0.000 -2.40", "Si2 1.314 -0.840 -0.518 -0.88", "Si3 -0.479 0.928 1.271 -0.87", "Si4 -0.130 -2.145 -1.763 -0.60", "Si5 -1.709 2.241 -0.183 -0.60", "Si6 -1.662 -0.581 2.587 -0.58", "Si7 2.623 0.682 -1.699 -0.57", "Si8 -2.888 0.741 -1.574 -0.26", "Si9 -1.523 -0.645 -2.938 -0.26", "Si10 2.560 -2.029 1.073 -0.50", "Si11 1.121 2.120 2.504 -0.48", "Si12 -2.889 -1.955 1.107 -0.23", "Si13 -1.525 -3.329 -0.272 -0.24", "Si14 1.155 2.055 -2.941 -0.22", "Si15 -0.221 3.429 -1.577 -0.23", "Si16 1.148 -3.330 2.446 -0.21"]}, "references": {"N_Si(-1)": "One N lies 0.76 Å from a 4-fold site of Si, with 3 Si at 1.83 Å."}, "primitive_cell_Å": ["0.0000 2.7221 -2.7221", "-2.7221 -2.7221 0.0000", "0.0000 2.7221 2.7221"], "supercell_matrix": [[-3, -6, -3], [-3, 0, 3], [-3, 0, -3]], "nearest_image_Å": 16.3}, "run_times": ["r²SCAN relaxation in VASP, with core levels and a triplet's single point, 2 runs (216 to 217 atoms): 1,553 to 3,413 s each on 16 vCPUs (AMD EPYC).", "r²SCAN relaxation of the perfect cell in VASP, with core levels and Bader charges (216 atoms): 645 s on 16 vCPUs (AMD EPYC).", "r²SCAN single point in VASP, and its Bader charges in critic2 (216 atoms): 600 s on 16 vCPUs (AMD EPYC).", "r²SCAN single points without a core hole and with each, in VASP, from a semilocal warm-up, 3 runs (216 to 217 atoms): 972 to 2,136 s each on 16 vCPUs (AMD EPYC, Intel Xeon).", "HSE06 single point without a core hole, in VASP, from a semilocal warm-up, 3 runs (216 to 217 atoms): 1,399 to 1,935 s each on 16 vCPUs (AMD EPYC).", "HSE06 single point with a core hole, in VASP, from a semilocal warm-up, 4 runs (216 to 217 atoms): 1,426 to 2,523 s each on 16 vCPUs (AMD EPYC, Intel Xeon).", "PBEsol single points without a core hole and with each, in VASP, from a semilocal warm-up, 3 runs (216 to 217 atoms): 415 to 1,441 s each on 16 vCPUs (AMD EPYC).", "PBEsol single point without a core hole, in VASP, from a semilocal warm-up (216 atoms): 205 s on 16 vCPUs (AMD EPYC)."]}